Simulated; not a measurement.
{"formula": "Na5Nd4Si4O16F", "space_group": "I-4", "property": "elastic stiffness", "method": {"name": "r²SCAN, from the stresses under strains of about 1% with the atoms relaxed, at 0 K", "program": "our DFT code", "known_error": "In our tests of r²SCAN on semiconductors and insulators without moments, the bulk modulus was typically 6% from the measured one (167 crystals), and the shear modulus 4%, mostly too high (57)."}, "notes": ["The constants are the independent ones, in Voigt's notation, with x along a and y in the plane of a and b.", "The first three moduli are a polycrystal's, as Hill's means of Reuss's and Voigt's bounds, and they give the sound speeds and the Debye temperature. The hydrostatic bulk modulus is a single crystal's, in the limit of zero pressure. The minimum conductivity is Cahill's estimate of what vibrations alone would carry in the same solid fully disordered, at high temperature, and isn't the crystal's.", "An elastically stable crystal can still have unstable vibrations.", "With 4f held in the core, any softening from those electrons' order or their response to a strain is left out. In our tests on 19 such crystals of trivalent lanthanides, eight of them elements, the bulk modulus was typically 4% from the measured one.", "The remaining notes are on the crystal's structure and ground state.", "Nd is calculated as trivalent, with its 4f electrons held in the core, so their moment and levels are left out. Its PAW file is pslibrary's, regenerated with an added f projector that was set by agreement with VASP.", "The gap in r²SCAN is usually too narrow, but the 4f levels that are left out, above all Pr's and Tb's, can really lie inside a wide gap, and make the real one narrower still."], "values": {"bulk_modulus_GPa": 101, "shear_modulus_GPa": 42.6, "young_modulus_GPa": 112, "poisson_ratio": 0.32, "elastically_stable": true, "elastic_constants_GPa": {"C11": 149, "C12": 83.1, "C13": 71.0, "C33": 165, "C44": 50.1, "C66": 36.8, "C16": 0.7}, "density_g_per_cm3": 4.6, "hydrostatic_bulk_modulus_GPa": 101, "bulk_modulus_bounds_GPa": [101, 101], "shear_modulus_bounds_GPa": [42.0, 43.2], "universal_anisotropy_index": 0.15, "bulk_over_shear_modulus": 2.38, "young_moduli_along_x_y_z_GPa": [94.9, 94.9, 121], "linear_compressibilities_along_x_y_z_per_TPa": [3.33, 3.33, 3.19], "longitudinal_sound_speed_km_per_s": 5.86, "transverse_sound_speed_km_per_s": 3.04, "mean_sound_speed_km_per_s": 3.41, "debye_temperature_K": 431, "minimum_lattice_thermal_conductivity_W_per_m_K": 1.2}, "structure": {"cell": {"a": 11.922, "c": 5.483}, "sites": [["Na", "2a", 0, 0, 0], ["Na", "8g", 0.0887, 0.3944, 0.4849], ["Nd", "8g", 0.1171, 0.8159, 0.4788], ["Si", "8g", 0.1016, 0.2476, 0.9905], ["O", "8g", 0.0362, 0.2155, 0.7396], ["O", "8g", 0.0464, 0.184, 0.2231], ["O", "8g", 0.106, 0.3835, 0.0293], ["O", "8g", 0.2021, 0.7697, 0.0532], ["F", "2b", 0, 0, 0.5]], "relaxed_in": "r²SCAN", "starting_structure": "a calculated one from the Materials Project"}, "ground_state": {"method": "r²SCAN", "program": "our DFT code", "energy_above_hull_meV_per_atom": 0, "magnetic_order_without_4f_moments": "none"}, "run_times": {"this_property": ["Our DFT code, r²SCAN relaxation in a fixed cell for the elastic constants, 5 runs (30 atoms, 48 k-points): from 18 s (4 steps) to 54 s (6 steps) on 16 vCPUs (AMD EPYC), summing to 3.2 min."]}}